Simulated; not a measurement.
{"step": "CH2CHCHCO* + O* → CHCHCHCO* + OH*", "face": "Rh(211)", "about": "Part of a network of reactions for the thermal atomic layer deposition of Rh on itself. The slab was cut from the crystal at rev-vdW-DF2's lattice (a = 3.811 Å), and is 8.4 Å thick, with its lowest 50% of atoms held. It has (111) terraces three atoms wide, between (100) steps. In rev-vdW-DF2's tests of this slab with Cl, CO and an adatom, a finer k-mesh than the energies' moved an energy of adsorption by up to 0.02 eV (1.3%), a wider cell (where the site was the same) by 0.006 eV (0.4%), and more held layers by 0.03 eV (1.7%), where the percentages are of those energies' mean size. The clean slab has no moment in rev-vdW-DF2, but r²SCAN+rVV10 has a magnetic state that is 2 meV an atom lower, which isn't used.", "method": "Plane-wave PAW DFT in our DFT code. rev-vdW-DF2 made the structures and vibrations, from starts that learned potentials proposed, and r²SCAN+rVV10, optB88-vdW and RPBE are single points on those structures. optB88-vdW is close kin to rev-vdW-DF2, so their agreement shows little, and RPBE has no dispersion, so it binds large fragments too weakly. A star marks what is adsorbed. Each fragment is alone in its cell on a clean face, where a film that grows is crowded and rough. Energies are electronic, with no zero-point energy unless they say so. The slab is Rh72, with its lowest 36 atoms held, in a cell of 1.07 nm² by 25 Å, with a dipole correction. Its k-mesh is 2×2 shifted for structures and 3×3 for energies, which are extrapolated from a Gaussian smearing of 0.2 eV. Each energy had a search for lower electronic states. rev-vdW-DF2's also tested for a magnet, and the other methods have spin only where it found one. Wavenumbers are with the slab held still, so by the reduced mass the stretch of a bond to one of its atoms is too low, by up to about half where that atom is much the lighter. Reactants and products are each at their lowest found, and apart, from runs that aren't among those timed here. Atoms count as bonded within 1.22 times the sum of their covalent radii plus 0.1 Å, and hollows of different stacking aren't told apart.", "search": "The learned potential PET-MAD began 18 scans and 40 guesses with the bonds half made, and refined the lowest, which it also tried at 24 other places. Another learned potential climbed from 32 copies of the lowest tops. DFT tried 4 of the lowest paths, and a lower one may exist. Moves between sites and conformers are taken to be faster than the step. One calculator jumped between all these structures, which is the likely cause of any warning on its trajectory's energy.", "known_errors": ["Against 15 barriers of small molecules on Ru, Rh, Ir and NiAl, derived from measurements (three are those of functionals that match molecular beams, one of them RPBE), the mean absolute error was 0.41 eV (46% of the mean size) in rev-vdW-DF2, 0.50 (55%) in r²SCAN+rVV10, 0.35 (39%) in optB88-vdW and 0.16 (18%) in RPBE. On average rev-vdW-DF2 put the 7 from the gas 0.56 eV (77%) too low, the 5 splittings on the surface 0.29 eV (31%) too low and the 3 recombinations 0.28 eV (22%) too high. In rev-vdW-DF2, 29 differences between them of over 0.2 eV (0.87 on average) were 58% off, and 86% had the right sign. So rev-vdW-DF2 missed our pass mark (0.2 eV and 25%, with differences under 50% off and 85% right in sign). RPBE met it. Trends between faces are barely tested. No measured case had a halogen, a precursor or a large ligand, or was on Mo or a silicide.", "A random 162 steps were searched again on PET-MAD alone, about three times as hard and from another seed. In rev-vdW-DF2 its top was over 0.1 eV lower (about 14% of a typical barrier) in 24, and that much higher in 11. Only 10 of the lower ones were converged saddles that lead to the products, and those were at most 0.5 eV lower.", "As a test of the program alone, VASP made r²SCAN+rVV10 single points on the same structures for 1099 steps of smaller fragments without spin. Its barriers differed from our DFT code's by a mean 0.004 eV (0.6% of their mean size), and by at most 0.03."], "outcome": "The top is a saddle that was converged on DFT's forces, with a negative curvature along its mode. DFT relaxations from its two sides gave the structures before and after it. Those could stop at 0.05 eV/Å, so either may be a shelf and no true minimum.", "top_above_the_reactants_eV": {"rev-vdW-DF2": 1.25, "r²SCAN+rVV10": 1.24, "optB88-vdW": 1.35, "RPBE": 1.62, "range": "0.38 eV, 28% of their mean size (0.11 eV without RPBE)"}, "reaction_energy_eV": {"rev-vdW-DF2": -0.22, "r²SCAN+rVV10": -0.33, "optB88-vdW": -0.16, "RPBE": -0.03, "range": "0.30 eV, 162% of their mean size (0.17 eV without RPBE)", "signs": "too near zero to tell"}, "rates": {"about": "By transition-state theory, at kT/h over the highest in free energy of the top and the two sides, with no tunnelling, diffusion or count of equivalent paths. Where two fragments meet, a constant is per site, and is to be multiplied by both coverages. The adsorbate's atoms vibrate harmonically on a rigid slab, with imaginary modes and those under 50 cm⁻¹ raised to that, which understates the entropy of what is loosely bound.", "°C": [200, 300, 400], "forward": {"rev-vdW-DF2_zero_point_change_to_the_top_eV": -0.17, "rev-vdW-DF2_prefactor_over_the_top_at_300_°C_per_s": "1.9e+12", "log10_rate_constant_per_s": {"rev-vdW-DF2": [0.7, 2.8, 4.2], "r²SCAN+rVV10": [0.9, 2.9, 4.3], "optB88-vdW": [-0.3, 1.9, 3.5], "RPBE": [-3.2, -0.5, 1.4], "range": [4.1, 3.4, 2.9], "range_without_RPBE": [1.2, 1.0, 0.8]}}, "backward": {"rev-vdW-DF2_zero_point_change_to_the_top_eV": -0.16, "rev-vdW-DF2_prefactor_over_the_top_at_300_°C_per_s": "3.1e+12", "log10_rate_constant_per_s": {"rev-vdW-DF2": [-1.5, 0.9, 2.7], "r²SCAN+rVV10": [-2.5, 0.1, 2.0], "optB88-vdW": [-1.9, 0.6, 2.4], "RPBE": [-3.5, -0.7, 1.3], "range": [2.0, 1.6, 1.4], "range_without_RPBE": [1.0, 0.8, 0.7]}}}, "in_rev-vdW-DF2": {"apart": {"CH2CHCHCO*": "C to 1 Rh (×3); C to 2 Rh; O to 1 Rh", "O*": "O to 2 Rh", "CHCHCHCO*": "C to 2 Rh; C to 1 Rh (×3); O to 1 Rh", "OH*": "O to 2 Rh"}, "along_the_path": {"before": {"eV_against_the_top_on_the_structures_mesh": -1.03, "parting_C1–H2_Å": 1.1, "forming_H2–O10_Å": 2.48, "bonded": "C to 1 Rh (×3); C to 2 Rh; O to 1 Rh; O to 3 Rh"}, "top": {"eV_against_the_top_on_the_structures_mesh": 0.0, "parting_C1–H2_Å": 1.33, "forming_H2–O10_Å": 1.27, "bonded": "C to 2 Rh; C to 1 Rh (×3); O to 1 Rh; O to 3 Rh"}, "after": {"eV_against_the_top_on_the_structures_mesh": -0.82, "parting_C1–H2_Å": 3.9, "forming_H2–O10_Å": 0.98, "bonded": "C to 2 Rh; C to 1 Rh (×3); O to 1 Rh; O to 2 Rh"}}, "at_the_top": {"bonds_to_the_slab_Å": {"C1–Rh(s)": [2.17, 2.21], "C4–Rh(s)": [2.22], "C6–Rh(s)": [2.13], "C8–Rh(s)": [1.98], "O9–Rh(s)": [2.15], "O10–Rh(s)": [2.06, 2.07, 2.32]}, "own_bonds_Å": {"C1–H2": 1.33, "C1–C4": 1.45, "C4–C6": 1.45, "C6–C8": 1.47, "C8–O9": 1.26}, "bader_charge_e": -1.16, "bader_charges_e": {"C1": -0.34, "C4": -0.07, "C6": -0.09, "C8": 0.69, "O9": -1.04, "O10": -0.86}, "work_function_eV": {"clean": 5.15, "with_it": 4.83}, "d_band_centre_of_the_bonded_atoms_when_clean_eV": -1.76, "largest_move_of_a_slab_atom_Å": 0.13, "wavenumbers_cm-1": "1381i 128 159 199 265 279 328 348 383 424 460 493 548 576 658 705 793 872 904 1009 1064 1093 1174 1246 1287 1344 1420 2904 2992 3013", "structure_Å": "C1 0.00 0.00 0.92; H2 0.96 0.93 0.95; H3 -0.81 0.60 1.37; C4 0.35 -1.20 1.65; H5 -0.21 -1.40 2.57; C6 1.59 -1.94 1.54; H7 1.90 -2.47 2.46; C8 2.71 -1.48 0.71; O9 3.87 -1.29 1.16; O10 1.75 1.93 0.87; Rh(s) 0.31 0.19 -1.26; Rh(s) -1.14 -1.63 0.05; Rh(s) 0.97 -3.32 0.05; Rh(s) 2.42 -1.53 -1.24; Rh(s) 4.86 -0.70 -0.65; Rh(s) 0.67 2.76 -0.69; Rh(s) 2.79 1.08 -0.70; Rh(s) 3.11 3.59 0.01"}}, "run_times": ["a search for a fragment's poses with the learned potential PET-MAD (81 atoms): 558 s on 16 vCPUs (AMD EPYC).", "a search for a step's saddles with the learned potential PET-MAD (82 atoms): 2,638 s on 16 vCPUs (Intel Xeon).", "rev-vdW-DF2 search for a saddle and its ends in our DFT code, with the learned potential PET-MAD choosing the steps, 2 runs (82 atoms): 1,061 to 1,177 s each on 16 vCPUs (AMD EPYC).", "rev-vdW-DF2 relaxation of a slab in our DFT code (72 atoms): 34 s on 16 vCPUs (AMD EPYC).", "rev-vdW-DF2 single point on a slab in our DFT code, with a search for lower electronic states, 3 runs (72 to 82 atoms): 25 to 471 s each on 16 vCPUs (AMD EPYC).", "r²SCAN+rVV10 single point on a slab in our DFT code, with a search for lower electronic states, 2 runs (72 to 82 atoms): 122 to 385 s each on 16 vCPUs (AMD EPYC, Intel Xeon).", "optB88-vdW single point on a slab in our DFT code, with a search for lower electronic states, 2 runs (72 to 82 atoms): 38 to 83 s each on 16 vCPUs (AMD EPYC).", "RPBE single point on a slab in our DFT code, with a search for lower electronic states, 2 runs (72 to 82 atoms): 29 to 93 s each on 16 vCPUs (AMD EPYC, Intel Xeon).", "searches for saddles and their ends with a learned potential, and not DFT (82 atoms): 19 s on one shared H100.", "rev-vdW-DF2 force constants of an adsorbate by finite differences in our DFT code, 2 runs (82 atoms): 540 to 1,571 s each on 16 vCPUs (AMD EPYC, Intel Xeon)."]}